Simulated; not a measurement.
{"formula": "CsZn4P3", "space_group": "P4/mmm", "property": "relaxed structure and formation energy", "method": {"name": "r²SCAN", "program": "dft", "known_error": "On compounds other than oxides and halides in our tests, it missed measured formation enthalpies by 0.06 eV per atom and volumes by 1.6% on average. Its competing phases and elements may have used any of our builds. Put on one zero, their energies agreed within 0.13 meV per atom in nine of ten, but about one magnetic run in fifty ended in another state."}, "notes": ["A learned potential took the relaxation's first steps, and DFT finished it. No distortion of lower symmetry was looked for, except any that an order of spins or orbitals brings, so the crystal may be unstable against one.", "The hull is built from a list of measured and predicted phases of these elements, in the same method. Most of those were relaxed by a learned potential and then loosely by DFT, which in a few left the potential's cell as it was.", "A label such as P1 counts that element's sites, in the structure's order.", "The formation energy is relative to bcc Cs, hcp Zn and black P (measured enthalpies usually start from red P or else from white P, which lies higher)."], "caution": "Some of these results are doubtful; see the notes after them.", "structure": {"cell": {"a": 4.056, "c": 10.421}, "sites": [["Cs", "1a", 0, 0, 0], ["Zn", "4i", 0, 0.5, 0.3491], ["P", "1b", 0, 0, 0.5], ["P", "2h", 0.5, 0.5, 0.227]], "relaxed_in": "r²SCAN", "before_relaxation": {"source": "a measured one from the Crystallography Open Database", "space_group": "P4/mmm", "cell": {"a": 4.085, "c": 10.333}, "sites": [["Cs", "1a", 0, 0, 0], ["Zn", "4i", 0, 0.5, 0.3466], ["P", "1b", 0, 0, 0.5], ["P", "2h", 0.5, 0.5, 0.2223]]}}, "values": {"formation_energy_eV_per_atom": -0.419, "energy_above_hull_meV_per_atom": 0, "cohesive_energy_eV_per_atom": 2.51, "band_gap_eV": 0.39, "gap_is_direct": true, "least_direct_gap_eV": 0.39, "density_g_per_cm3": 4.72, "volume_Å3_per_atom": 21.43, "magnetic_order": "none", "dimensions_of_bonding": 3, "is_polar": false, "nearest_neighbours_Å": {"Zn–P": 2.39, "Cs–P": 3.72}, "neighbours": {"Cs": "8 P at 3.72 Å [CsP₈ cube]", "Zn": "4 P (2 at 2.39 and 2 at 2.57 Å) and 4 Zn at 2.87 Å [ZnP₄ tetrahedron, angles 104 to 116°]", "P1": "8 Zn at 2.57 Å", "P2": "4 Zn at 2.39 Å and 4 Cs at 3.72 Å"}, "lowest_mixture_of_other_formulas": [{"formula": "Zn3P2", "space_group": "P4_2/nmc", "share_of_atoms": 0.625, "formation_energy_eV_per_atom": -0.277, "structure_is_from": "the Materials Project"}, {"formula": "CsZnP", "space_group": "P6_3/mmc", "share_of_atoms": 0.375, "formation_energy_eV_per_atom": -0.535, "structure_is_by_analogy": true}], "energy_above_that_mixture_meV_per_atom": -45}, "measured": ["Measured at 200 K: a = 4.085 Å and c = 10.333 Å (He et al., Inorganic Chemistry, 2011; COD 4326067). The relaxed volume is 0.6% smaller. In the measured cell, the relaxed fractional coordinates put every atom within 0.05 Å of its measured place.", "Measured: volume 21.56 Å³/atom (200 K, diffraction)."], "notes_on_the_results": {"notes": ["With a gap as narrow as this crystal's, r²SCAN can put the wrong valley lowest, as it does in Ge.", "Through its 4 P, Zn shares edges with 5 Zn, and corners with 10 Zn (Zn–P–Zn 104 to 180°). That count leaves out Cs.", "Learned potentials relaxed some other structures of this formula and put them higher, and DFT didn't calculate them, so one may still be lower. The nearest is in space group R-3m, and is estimated to lie about 30 meV per atom higher.", "The relaxed crystal is itself among the listed phases, one from the Materials Project, and the Materials Project or the COD lists a sample in its space group.", "No moments survive from a start with parallel spins.", "The band gap is direct, at Γ.", "In r²SCAN, a gap as narrow as this crystal's is often half the real one, or less."]}, "run_times": {"relaxation_and_ground_state": ["r²SCAN single point, 4 runs (8 atoms): from 7 s (64 k-points, spin-polarised) to 10 s (256 k-points) on 4 vCPUs (AMD EPYC), summing to 32 s.", "r²SCAN relaxation (8 atoms, 100 k-points, 5 steps): 12 s on 4 vCPUs (AMD EPYC).", "r²SCAN single point with band energies, 4 runs (8 atoms, 128 k-points): from 5 s (bands at 6 k-points) to 10 s (bands at 118 k-points) on 4 vCPUs (AMD EPYC), summing to 30 s.", "Together these used 4.9 vCPU-minutes."]}}